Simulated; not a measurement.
{"material": "amorphous SiO₂/largely crystalline HfO₂ with an oxide layer of 75% Ce and 25% Sc", "family": "dipole layers between amorphous silica and largely crystalline hafnia", "design": {"dopant": "Ce", "codopant": "Sc", "share": 25}, "added_cations_1e14_per_cm2": {"Ce": 5.44, "Sc": 1.81}, "method": "Learned potentials made this structure. NEP89 quenched the two films, and PET-MAD relaxed them, and then, with every mass set to 25 u, melted the middle of the stack at 5000 K, held it at 3200 K for 4.5 ps, cooled it to 1400 K in 9 ps and then to 100 K, and relaxed it. r²SCAN at 500 eV (PAW, Γ point, dipole correction) then relaxed it for up to 12 steps, towards 0.12 eV/Å. Atoms tagged 0 stayed where the potentials put them, and those tagged 2 moved as one body. The undoped stacks' and crystalline oxides' values were calculated beforehand in the DFT code, with the same PAW files. A threshold shift is the vacuum step of a blank, which is the same stack with a layer of HfO₂, less this stack's.", "check_against_measurements": "This method missed its check: for six elements, differences between mean shifts were 0.32 V off, where 0.25 was allowed and predicting no change gives 0.44. That supports a large change's direction, and not its size. The other quantities are unchecked. No measured shift was compared for Ce. Measured with Sc alone, in other stacks: −0.05 V for a whole film of its oxide, with fixed charge taken out (Adachi et al., ECS Transactions 11(4), 157, 2007).", "limits": "There is no silicon channel, gate metal or fixed charge, and the layer was put at the interface by hand. The potentials have no explicit long-range electrostatics. PET-MAD's energies favour large dipoles more than r²SCAN's do, so it probably exaggerates differences between layers. The slab's free faces can set its gap. The melt's height is fixed by an assumed volume for each oxide, which the added thickness mostly repeats.", "note": "This is one small glass. Its step scatters from glass to glass by 0.6 to 1.2 V, depending on the layer, so only the mean of many is a prediction. A state's shares are as the DFT code divides it among the atoms, and another division would give other shares.", "zero_of_the_shifts": "The blank only adds HfO₂ to HfO₂, which should shift nothing, yet its vacuum step lies 0.26 ± 0.05 V from that of the stack with no layer, for an unknown cause. So the zero of these shifts is unsure by about that much, and those from the blank were mostly more negative than the measured ones.", "threshold_shift_of_all_cells_V": {"mean": -0.376, "standard_error": 0.057, "cells": 125, "mean_from_the_stack_with_no_layer": -0.111}, "r2SCAN": {"vacuum_step_hafnia_less_silica_eV": -1.359, "slab_gap_eV": 1.534, "highest_filled_state_shares": {"O": 0.95, "Si": 0.0, "Hf": 0.03, "Ce": 0.02, "Sc": 0.0}, "lowest_empty_state_shares": {"O": 0.03, "Si": 0.0, "Hf": 0.0, "Ce": 0.97, "Sc": 0.0}, "threshold_shift_V": -0.059, "largest_force_left_eV_per_angstrom": 0.082, "dopants": {"Ce": {"effective_coordination_number": 5.5, "oxygen_bond_angstrom": 2.253, "share_of_its_oxygens_on_Si": 0.29, "share_of_its_oxygens_on_Hf": 0.81}, "Sc": {"effective_coordination_number": 4.53, "oxygen_bond_angstrom": 2.029, "share_of_its_oxygens_on_Si": 0.44, "share_of_its_oxygens_on_Hf": 0.56}}, "Si_O_Si_bridges": 39, "oxygens_on_one_Si": 18, "O_O_bonds": 0}, "structure_from_the_learned_potentials": {"cell_angstrom": [10.5, 10.5, 29.0], "elements": "O O O O O O Si O O O O O Si Si O O Si O O Si O O Si Si O O O Si O Si Si O O O O O Si O O O Si O O Si Si Si O Si Si Si Si Si O O Si Si O O O O O Si O O Si O O O O O O O Hf O Hf Hf O Hf Hf Hf O Hf O O O O O O O Hf Hf O Hf Hf O O O O Hf O O O Hf O O O O Hf O O O O O Hf O O O Hf Hf Hf O Hf O O O Hf Hf O O O O O O O O O O Hf Hf O O O Hf O O O O O O O O O O O O O Ce Sc Ce Ce O Ce Ce Ce O Sc O", "tags": "11011101000011110100001111110101011001101010001011111001111110011000000121112121222212212121211121221121211211122111211112222122112212222121112211111111111111111111111", "positions_angstrom": [[7.03, 1.793, 11.403], [1.75, 8.095, 11.67], [5.738, 10.232, 6.165], [9.326, 4.846, 13.127], [5.575, 7.315, 11.049], [4.593, 1.256, 10.487], [6.43, 6.566, 7.394], [4.999, 3.438, 11.966], [1.25, 0.537, 7.279], [0.655, 1.933, 5.158], [3.642, 8.702, 6.604], [6.142, 5.999, 8.915], [7.77, 4.728, 12.622], [4.904, 6.46, 9.868], [10.066, 1.284, 8.927], [9.569, 2.64, 11.27], [0.728, 7.141, 7.795], [2.293, 1.957, 9.236], [9.621, 7.134, 5.248], [8.644, 1.46, 8.133], [10.139, 5.967, 7.552], [3.02, 0.403, 5.486], [3.577, 8.77, 16.197], [0.28, 0.074, 14.023], [7.681, 8.766, 11.778], [7.612, 4.323, 11.066], [9.783, 7.394, 11.687], [3.664, 4.355, 11.77], [0.461, 9.756, 5.053], [6.557, 7.653, 12.272], [0.999, 1.764, 8.315], [3.998, 5.254, 10.445], [2.16, 6.698, 7.142], [0.835, 7.26, 9.407], [5.682, 8.239, 13.461], [4.944, 6.432, 6.679], [1.363, 0.512, 5.662], [7.871, 2.532, 9.078], [9.533, 9.666, 13.378], [7.773, 0.113, 7.907], [3.404, 0.787, 9.504], [8.379, 9.39, 5.736], [7.178, 3.656, 13.685], [7.14, 9.61, 6.793], [4.124, 10.233, 6.543], [3.674, 7.267, 7.314], [5.318, 1.114, 13.136], [10.28, 2.947, 6.143], [0.729, 6.967, 11.013], [9.296, 8.93, 11.927], [1.432, 9.679, 11.417], [8.079, 2.801, 10.664], [7.449, 9.473, 17.97], [0.056, 8.493, 7.199], [9.87, 8.713, 5.746], [5.438, 1.902, 11.726], [0.702, 9.819, 15.386], [4.053, 4.992, 15.634], [7.295, 6.288, 12.864], [2.774, 7.888, 15.098], [2.482, 3.226, 11.681], [9.252, 5.818, 6.196], [8.962, 2.128, 6.681], [2.515, 10.175, 10.314], [5.239, 0.827, 19.018], [9.746, 4.379, 5.552], [3.961, 7.389, 8.91], [6.796, 8.162, 7.457], [7.65, 5.815, 6.601], [4.055, 0.388, 8.036], [0.745, 3.134, 7.458], [10.337, 9.761, 10.95], [5.234, 6.828, 22.417], [8.688, 1.795, 16.488], [7.09, 8.338, 16.349], [2.346, 5.851, 14.708], [5.233, 2.944, 23.89], [7.071, 8.354, 19.782], [3.483, 4.24, 23.52], [0.639, 7.958, 16.244], [1.734, 2.944, 23.893], [6.985, 9.491, 23.518], [10.484, 0.461, 22.132], [6.983, 2.99, 21.936], [1.77, 4.324, 20.12], [5.236, 8.196, 23.888], [5.233, 0.136, 23.942], [8.723, 7.139, 20.206], [3.482, 2.989, 21.935], [0.024, 3.165, 19.815], [3.484, 9.49, 23.518], [0.246, 4.259, 18.028], [6.981, 4.24, 23.52], [8.692, 0.53, 18.548], [3.641, 6.627, 18.567], [7.02, 4.268, 17.934], [3.484, 0.462, 22.128], [6.924, 7.043, 18.229], [8.732, 6.826, 22.418], [10.487, 8.24, 21.932], [7.069, 6.327, 15.831], [8.719, 1.839, 20.218], [10.484, 9.488, 23.519], [1.761, 1.813, 20.166], [3.485, 5.712, 22.131], [8.764, 4.33, 19.822], [3.283, 5.315, 13.008], [1.733, 6.826, 22.416], [5.57, 2.418, 15.865], [1.462, 0.033, 12.829], [1.747, 6.186, 16.644], [8.734, 8.195, 23.889], [8.733, 0.137, 23.947], [6.979, 3.264, 19.743], [10.336, 9.705, 18.114], [1.432, 3.94, 14.869], [10.485, 2.988, 21.938], [1.803, 5.695, 18.571], [10.445, 8.447, 19.815], [10.457, 2.919, 16.243], [9.295, 4.592, 15.961], [5.235, 1.577, 22.417], [3.485, 8.239, 21.933], [1.733, 5.386, 23.943], [5.233, 5.386, 23.945], [3.488, 3.188, 19.78], [1.734, 1.576, 22.42], [8.735, 2.945, 23.893], [8.742, 9.681, 20.105], [5.138, 1.749, 20.372], [8.73, 5.386, 23.946], [6.982, 5.712, 22.13], [1.74, 7.063, 20.255], [6.987, 8.241, 21.932], [1.733, 8.194, 23.887], [6.986, 0.464, 22.13], [1.735, 0.135, 23.945], [3.507, 8.224, 19.778], [10.483, 4.24, 23.522], [2.596, 8.862, 17.521], [5.294, 7.394, 20.377], [10.366, 1.805, 18.275], [8.736, 1.577, 22.421], [10.481, 5.712, 22.132], [5.219, 4.242, 19.806], [6.859, 10.084, 15.216], [1.799, 9.547, 19.92], [9.096, 7.772, 16.132], [5.064, 9.753, 19.333], [0.418, 6.775, 14.587], [10.347, 1.654, 14.3], [1.736, 1.891, 16.554], [3.223, 4.085, 17.958], [0.963, 5.438, 11.39], [5.017, 8.072, 16.534], [6.701, 1.428, 18.563], [3.567, 2.82, 15.975], [5.16, 9.959, 14.157], [1.706, 0.431, 18.254], [5.254, 5.629, 17.354], [3.94, 1.501, 18.264], [8.737, 5.628, 17.979], [7.327, 1.853, 14.848], [0.583, 3.577, 12.485], [3.839, 10.258, 15.617], [8.952, 6.129, 14.747], [0.122, 7.08, 18.268]]}, "structure_after_r2SCAN": {"cell_angstrom": [10.5, 10.5, 29.0], "elements": "O O O O O O Si O O O O O Si Si O O Si O O Si O O Si Si O O O Si O Si Si O O O O O Si O O O Si O O Si Si Si O Si Si Si Si Si O O Si Si O O O O O Si O O Si O O O O O O O Hf O Hf Hf O Hf Hf Hf O Hf O O O O O O O Hf Hf O Hf Hf O O O O Hf O O O Hf O O O O Hf O O O O O Hf O O O Hf Hf Hf O Hf O O O Hf Hf O O O O O O O O O O Hf Hf O O O Hf O O O O O O O O O O O O O Ce Sc Ce Ce O Ce Ce Ce O Sc O", "tags": "11011101000011110100001111110101011001101010001011111001111110011000000121112121222212212121211121221121211211122111211112222122112212222121112211111111111111111111111", "positions_angstrom": [[7.058, 1.784, 11.422], [1.819, 8.123, 11.647], [5.738, 10.232, 6.165], [9.367, 4.867, 13.042], [5.564, 7.334, 11.032], [4.624, 1.285, 10.458], [6.43, 6.566, 7.394], [5.097, 3.513, 11.846], [1.25, 0.537, 7.279], [0.655, 1.933, 5.158], [3.642, 8.702, 6.604], [6.142, 5.999, 8.915], [7.814, 4.777, 12.54], [4.905, 6.469, 9.849], [10.066, 1.287, 8.924], [9.578, 2.612, 11.252], [0.728, 7.141, 7.795], [2.29, 1.96, 9.243], [9.621, 7.134, 5.248], [8.644, 1.46, 8.133], [10.139, 5.967, 7.552], [3.02, 0.403, 5.486], [3.741, 8.859, 16.086], [0.34, 0.177, 13.888], [7.741, 8.79, 11.65], [7.656, 4.328, 11.002], [9.854, 7.429, 11.725], [3.733, 4.391, 11.697], [0.461, 9.756, 5.053], [6.617, 7.699, 12.185], [0.999, 1.764, 8.315], [3.985, 5.246, 10.339], [2.16, 6.698, 7.142], [0.836, 7.26, 9.408], [5.823, 8.327, 13.407], [4.944, 6.432, 6.679], [1.363, 0.512, 5.662], [7.856, 2.517, 9.073], [9.564, 9.788, 13.269], [7.773, 0.113, 7.907], [3.429, 0.81, 9.485], [8.379, 9.39, 5.736], [7.193, 3.737, 13.611], [7.14, 9.61, 6.793], [4.124, 10.233, 6.543], [3.674, 7.267, 7.314], [5.241, 1.242, 13.125], [10.28, 2.947, 6.143], [0.785, 6.996, 11.016], [9.346, 8.975, 11.848], [1.484, 9.692, 11.339], [8.094, 2.789, 10.65], [7.666, 9.622, 17.778], [0.056, 8.493, 7.199], [9.87, 8.713, 5.746], [5.458, 1.953, 11.685], [0.801, 9.939, 15.238], [4.185, 5.146, 15.458], [7.366, 6.341, 12.747], [2.952, 8.044, 14.924], [2.578, 3.24, 11.716], [9.252, 5.818, 6.196], [8.962, 2.128, 6.681], [2.58, 10.154, 10.252], [5.442, 1.006, 18.813], [9.746, 4.379, 5.552], [3.961, 7.389, 8.91], [6.796, 8.162, 7.457], [7.65, 5.815, 6.601], [4.055, 0.388, 8.036], [0.745, 3.134, 7.458], [10.4, 9.752, 10.85], [5.47, 7.034, 22.223], [8.895, 1.888, 16.372], [7.251, 8.463, 16.189], [2.464, 6.027, 14.52], [5.469, 3.15, 23.696], [7.302, 8.516, 19.59], [3.719, 4.446, 23.326], [0.773, 8.098, 16.11], [1.97, 3.15, 23.699], [7.221, 9.697, 23.324], [10.72, 0.667, 21.938], [7.22, 3.196, 21.742], [2.003, 4.507, 19.937], [5.472, 8.402, 23.694], [5.469, 0.342, 23.748], [8.946, 7.306, 20.001], [3.718, 3.195, 21.741], [0.261, 3.322, 19.635], [3.72, 9.696, 23.324], [0.467, 4.414, 17.858], [7.217, 4.446, 23.326], [8.923, 0.682, 18.357], [3.888, 6.741, 18.397], [7.256, 4.421, 17.759], [3.72, 0.668, 21.934], [7.133, 7.193, 18.037], [8.968, 7.032, 22.224], [10.723, 8.447, 21.738], [7.21, 6.44, 15.65], [8.942, 2.011, 20.018], [10.72, 9.694, 23.325], [1.999, 1.991, 19.97], [3.721, 5.919, 21.937], [8.993, 4.494, 19.656], [3.468, 5.408, 12.906], [1.969, 7.032, 22.222], [5.729, 2.605, 15.82], [1.513, 0.112, 12.704], [1.925, 6.339, 16.461], [8.97, 8.401, 23.695], [8.969, 0.343, 23.753], [7.208, 3.412, 19.557], [10.562, 9.844, 17.919], [1.554, 4.079, 14.715], [10.721, 3.194, 21.744], [2.034, 5.865, 18.387], [10.678, 8.629, 19.628], [10.637, 3.069, 16.139], [9.459, 4.718, 15.833], [5.471, 1.783, 22.223], [3.721, 8.445, 21.739], [1.969, 5.592, 23.749], [5.469, 5.592, 23.751], [3.706, 3.356, 19.587], [1.97, 1.782, 22.226], [8.971, 3.151, 23.699], [8.966, 9.851, 19.924], [5.373, 1.924, 20.172], [8.966, 5.592, 23.752], [7.218, 5.918, 21.936], [1.97, 7.25, 20.057], [7.223, 8.447, 21.738], [1.969, 8.4, 23.693], [7.222, 0.67, 21.936], [1.971, 0.342, 23.751], [3.741, 8.374, 19.582], [10.719, 4.446, 23.328], [2.764, 8.919, 17.403], [5.531, 7.583, 20.179], [10.612, 1.95, 18.108], [8.972, 1.784, 22.227], [10.717, 5.918, 21.938], [5.44, 4.402, 19.577], [6.958, 10.233, 15.085], [2.021, 9.738, 19.737], [9.239, 7.865, 16.009], [5.238, 9.932, 19.105], [0.546, 6.915, 14.438], [10.441, 1.761, 14.154], [1.921, 2.021, 16.346], [3.409, 4.218, 17.739], [1.065, 5.484, 11.43], [5.188, 8.168, 16.387], [6.919, 1.57, 18.367], [3.701, 3.014, 15.733], [5.236, 10.041, 14.066], [1.962, 0.582, 18.064], [5.484, 5.73, 17.165], [4.138, 1.685, 18.081], [8.963, 5.804, 17.856], [7.443, 1.968, 14.807], [0.624, 3.577, 12.421], [3.992, 10.378, 15.584], [9.092, 6.227, 14.595], [0.33, 7.226, 18.106]]}, "run_times": ["melt and quench of 2 cells with the learned potential PET-MAD, 64 runs (167 atoms): 2,553 to 7,236 s each on 4 vCPUs (AMD EPYC, Intel Xeon).", "r²SCAN relaxation, 128 runs (167 atoms): 514 to 8,829 s each on 16 vCPUs (AMD EPYC, Intel Xeon).", "HSE06 single point, 4 runs (167 atoms): 463 to 1,348 s each on 16 vCPUs (AMD EPYC, Intel Xeon)."]}